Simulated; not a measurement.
{"formula": "Rb2CuCl4", "space_group": "Cmce", "property": "the elastic constants, and the bulk, shear and Young's moduli, in a hybrid", "method": {"name": "small strains in a hybrid, starting from the crystal as relaxed in PBE0", "program": "dft", "run_in": "PBE0", "as_run": ["The DFT code strained the relaxed crystal in PBE0. Its stresses aren't corrected for its coarse k-mesh, since we make no such correction for a magnetic insulator."], "by_quantity": ["bulk modulus: PBE0, Hill's mean"], "in_general": "The crystal is strained slightly along each independent direction, in the hybrid that relaxed it and its own magnetic order. Each cell's atoms are relaxed on a coarse k-mesh, and r²SCAN's change of stress on a fine one corrects for that, except in a magnetic or correlated insulator, or where a strain nearly closes r²SCAN's gap. The moduli are Hill's means at 0 K. The DFT code relaxes the crystal and each strained cell's atoms, and gives the stresses. Our own scripts combine them and fit the constants."}, "notes": ["The DFT code strained the relaxed crystal in PBE0. Its stresses aren't corrected for its coarse k-mesh, since we make no such correction for a magnetic insulator."], "values": {"bulk_modulus_in_GPa": 14, "shear_modulus_in_GPa": 7, "Young's_modulus_in_GPa": 17}, "structure": {"cell": {"a": 15.616, "b": 7.314, "c": 7.314}, "sites": [["Rb", "8d", 0.3621, 0, 0], ["Cu", "4a", 0, 0, 0], ["Cl", "8d", 0.1502, 0, 0], ["Cl", "8f", 0, 0.2196, 0.2196]], "relaxed_in": "PBE0", "starting_structure": "a measured one from the Crystallography Open Database"}, "notes_on_the_results": {"notes": ["Elastic constants in GPa (atoms relaxed under strains of about 1%, x along a and y in the plane of a and b): C₁₁ = 37.4, C₁₂ = 9.8, C₁₃ = 10.9, C₂₂ = 20.1, C₂₃ = 9.0, C₃₃ = 15.3, C₄₄ = 11.7, C₅₅ = 5.5, C₆₆ = 5.4.", "A polycrystal, by Hill's mean: bulk modulus 13.8 GPa, shear modulus 6.8 GPa, Young's modulus 17.4 GPa, Poisson's ratio 0.29."]}, "run_times": {"this_calculation": ["PBE0 relaxation in a fixed cell for the elastic constants, 7 runs (14 atoms, 3×3×3 k-mesh, spin-polarised): from 54 s (3 steps) to 4.2 min (9 steps) on 16 vCPUs, summing to 17 min."]}}